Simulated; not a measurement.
{"formula": "AgCuCd2F8", "space_group": "P-1", "property": "magnetic ground state among collinear orders", "method": {"name": "r²SCAN+U (U = 3 eV on Cu)", "program": "dft", "known_error": "It can choose the wrong order, or give one to a crystal that really has none, and on three antiferromagnets of divalent Cu in our tests, r²SCAN with a U made the strongest coupling 1.3 to 1.9 times the measured one. Its competing phases and elements may have used any of our builds. Put on one zero, their energies agreed within 0.13 meV per atom in nine of ten, but about one magnetic run in fifty ended in another state."}, "notes": ["The moments are spins alone, and a site's is that within a sphere whose radius is about 0.4 of its atom's shortest bond.", "A label such as F1 counts that element's sites, in the structure's order.", "Where Cu is beyond divalent, the gap and the moments can be false: r²SCAN with a U gave both to LaCuO₃, whose films are paramagnetic metals (Wang et al., arXiv:2504.07369, 2025)."], "caution": "Some of these results are doubtful; see the notes after them.", "values": {"magnetic_order": "ferrimagnetic", "kind_of_order_is_decided_in_this_method": true, "net_moment_μB_per_formula_unit": 0.0, "site_moments_μB": {"Ag": 0.58, "Cu": -0.79, "F1": 0.09, "F2": -0.05, "F3": -0.05, "F4": 0.1}, "list_of_orders": [{"order": "the ground state's order (spins opposed in none of the Ag–Ag pairs at 3.85 Å, all of the Ag–Cu pairs at 3.85 Å and none of the Ag–Ag pairs at 5.30 Å)", "energy_meV_per_magnetic_atom": -1.5}, {"order": "spins opposed in all of the Ag–Ag pairs at 3.85 Å, none of the Ag–Cu pairs at 3.85 Å and none of the Ag–Ag pairs at 5.30 Å", "energy_meV_per_magnetic_atom": -1.4}, {"order": "spins opposed in all of the Ag–Ag pairs at 3.85 Å, none of the Ag–Cu pairs at 3.85 Å and all of the Ag–Ag pairs at 5.30 Å", "energy_meV_per_magnetic_atom": -1.3}, {"order": "parallel spins", "energy_meV_per_magnetic_atom": 0}]}, "structure": {"cell": {"a": 3.851, "b": 5.3, "c": 7.704, "alpha": 82.82, "beta": 88.93, "gamma": 82.64}, "sites": [["Ag", "1a", 0, 0, 0], ["Cu", "1b", 0, 0, 0.5], ["Cd", "2i", 0.4966, 0.4889, 0.2566], ["F", "2i", 0.0525, 0.2702, 0.775], ["F", "2i", 0.0576, 0.2223, 0.2917], ["F", "2i", 0.4152, 0.7623, 0.4724], ["F", "2i", 0.4525, 0.7464, 0.9733]], "relaxed_in": "r²SCAN+U (U = 3 eV on Cu)", "starting_structure": "a calculated one from the Alexandria database"}, "ground_state": {"method": "r²SCAN+U", "program": "dft", "energy_above_hull_meV_per_atom": 31}, "notes_on_the_results": {"notes": ["By their coarse meshes of k-points, the list's energies can be several meV off.", "Spins are opposed in all of the Ag–Cu pairs at 3.85 Å and in none of the Ag–Ag pairs at 5.30 Å.", "This is the lowest state found from 13 collinear starts. The list's distances and energies, per Ag or Cu atom, are from rougher runs with fewer k-points, on the structure relaxed from parallel spins. With the full k-points, and relaxed only where that promised a gain, this state lies 1.5 meV per Ag or Cu atom below parallel spins. Relaxing this order promised next to no gain, so its structure is the one to which the parallel start relaxed. The list leaves out further states, from −1.3 up.", "The electrons with a U may settle in several states, and this is the lowest that a search found in this cell.", "The crystal has moments on Ag, which has no U, and in our tests on such compounds the gap in r²SCAN+U was typically a third of HSE06's."]}}